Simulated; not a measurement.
{"formula": "NaCdBi", "space_group": "P6_3mc", "property": "orbital make-up of the electronic states", "method": {"name": "r²SCAN+rVV10, with Löwdin's projections of the states", "program": "our DFT code", "known_error": "In our tests on 61 crystals, our DFT code and VASP agreed within 0.05 eV on a centre and 1 point on a share nine times in ten, but another choice of orbitals often changes a share by 10 to 60% of itself, and typically moves a centre by 0.1 eV, or by 0.3 for an early metal's d and 0.7 for a metal's p."}, "notes": ["Our DFT code projects the states on free atoms' orbitals, made orthogonal by Löwdin's method, and our own script averages over energy, so counts and shares are approximate.", "A shell's centre is the mean energy of the middle 80% of its filled states, over all its element's atoms, and its marks are the means around their 10% and 90% points. Its count includes its share of the bonds, so a formally empty shell has one too.", "In our tests against measurement (in arXiv:1505.05245 and arXiv:2007.11150), r²SCAN put the d states of Zn and Cd 1.6 to 3.2 eV too high.", "Energies are from the Fermi level, and states are counted down to −17 eV. A shell may have gaps between its marks, so its centre is a mean and needn't be a level. Weight in a distant band can pull a mark far out, and the centre too.", "Densities of states are of both spins, and are converged to about 5%, except beside narrow peaks and in dips. Those at the Fermi level are averaged over about 0.1 eV, so beside a steep edge they take in its tail.", "The rest of the states lies in shells that aren't named, such as most elements' outer s, or in no orbital, as between the atoms. Most metals' empty p shells aren't projected on, so their neighbours' counts and shares take in part of that weight.", "These states are calculated without spin–orbit coupling, which would split Bi 6p."], "caution": "The crystal's structure or ground state is in some doubt; see the notes after the results.", "values": {"filled_shells": {"Cd 4d": {"electrons_per_atom": 10.0, "centre_eV": -9.37, "lower_mark_eV": -9.5, "upper_mark_eV": -9.1}, "Bi 6s": {"electrons_per_atom": 1.9, "centre_eV": -11.11, "lower_mark_eV": -11.6, "upper_mark_eV": -7.4}, "Bi 6p": {"electrons_per_atom": 4.5, "centre_eV": -2.4, "lower_mark_eV": -4.8, "upper_mark_eV": -1.0}}, "states_at_the_fermi_level_per_eV_per_atom": 0.014, "mean_states_per_eV_per_atom_in_ranges_from_the_fermi_level": {"−1.5 to 0 eV": 0.33, "−0.3 to 0 eV": 0.044, "0 to 0.3 eV": 0.009, "0 to 1.5 eV": 0.28}, "shares_at_the_fermi_level_percent": {"Bi 6p": 78, "Bi 6s": 2, "Cd 4d": 2, "the rest": 18}, "states_at_the_fermi_level_per_eV_per_atom_of_its_element": {"Cd 4d": 0.001, "Bi 6s": 0.001, "Bi 6p": 0.032}}, "structure": {"cell": {"a": 4.922, "c": 7.859}, "sites": [["Na", "2a", 0, 0, 0], ["Cd", "2b", "1/3", "2/3", 0.1852], ["Bi", "2b", "1/3", "2/3", 0.7959]], "relaxed_in": "r²SCAN+rVV10", "starting_structure": "a calculated one from the Open Quantum Materials Database"}, "ground_state": {"method": "r²SCAN+rVV10", "program": "our DFT code", "energy_above_hull_meV_per_atom": 0, "magnetic_order": "none"}, "notes_on_the_results": {"notes": ["Within 1.5 eV of the Fermi level the density of states, per eV and atom and averaged over about 0.1 eV, is highest (0.79) at −1.30 eV. It stays above half of that from −2.73 to −1.02 eV, which reaches beyond those 1.5 eV. Within 1.5 eV of the Fermi level it is lowest (0.007) at +0.10 eV.", "The remaining notes are on the crystal's structure and ground state.", "An estimate puts this formula's other structure higher. It rests on a stored DFT result in our DFT code's r²SCAN, shifted by a fit to the scale of our DFT code's r²SCAN+rVV10. Only the shift depends on a structure that a learned potential relaxed.", "The ground state's bands, in r²SCAN+rVV10, touch or overlap only slightly, and that functional can close a real gap."]}, "run_times": {"this_property": ["Our DFT code, r²SCAN+rVV10 single point with density of states (6 atoms, 320 k-points, 2,304-point k-mesh for the density of states): 28 s on 16 vCPUs (Intel Xeon)."]}}